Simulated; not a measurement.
{"formula": "C15H10BrFO2S", "space_group": "P-1", "property": "spin–orbit splittings at the band edges", "method": {"name": "r²SCAN with spin–orbit coupling", "program": "dft", "known_error": "In our tests on 11 semiconductors with no atom heavier than tellurium, r²SCAN's split-off energies were typically 5% under the measured ones (in Carrier and Wei, arXiv:cond-mat/0403409), while its gaps are usually too narrow, and its spin splittings have had only one test against measurement (Sakano et al., arXiv:1205.3005)."}, "notes": ["The bands, and so the gap, were made self-consistent with spin–orbit coupling, with no atom moved.", "The crystal has an inversion, which with time reversal keeps every level twofold, so no band's spins are split.", "Coordinates of k are in the reciprocal axes of the conventional cell.", "The remaining notes are on the crystal's structure and ground state.", "In a crystal of molecules, the gap in r²SCAN+rVV10 was typically 35 to 45% narrower than by G₀W₀ in our tests."], "structure": {"cell": {"a": 7.866, "b": 8.063, "c": 10.806, "alpha": 92.9, "beta": 94.97, "gamma": 110.47}, "sites": [["C", "2i", 0.0114, 0.264, 0.4704], ["C", "2i", 0.025, 0.2488, 0.2419], ["C", "2i", 0.0387, 0.8376, 0.8763], ["C", "2i", 0.0578, 0.8239, 0.6534], ["C", "2i", 0.0617, 0.7321, 0.4189], ["C", "2i", 0.0853, 0.3768, 0.6714], ["C", "2i", 0.1036, 0.4293, 0.7985], ["C", "2i", 0.1857, 0.9983, 0.8931], ["C", "2i", 0.2011, 0.9874, 0.6743], ["C", "2i", 0.2387, 0.4335, 0.606], ["C", "2i", 0.267, 0.0757, 0.7909], ["C", "2i", 0.2761, 0.5358, 0.8523], ["C", "2i", 0.2999, 0.9861, 0.3012], ["C", "2i", 0.4106, 0.5413, 0.6591], ["C", "2i", 0.4278, 0.5927, 0.7855], ["H", "2i", -0.0117, 0.391, 0.8523], ["H", "2i", 0.0247, 0.2231, 0.0441], ["H", "2i", 0.1371, 0.3757, 0.2552], ["H", "2i", 0.1954, 0.9339, 0.2217], ["H", "2i", 0.2376, 0.0644, 0.9857], ["H", "2i", 0.2758, 0.0899, 0.3572], ["H", "2i", 0.3786, 0.2025, 0.7991], ["H", "2i", 0.4357, 0.0356, 0.2703], ["H", "2i", 0.4402, 0.326, 0.1668], ["H", "2i", 0.4727, 0.4201, 0.3934], ["O", "2i", 0.1941, 0.3648, 0.4847], ["O", "2i", 0.3173, 0.6675, 0.3068], ["S", "2i", 0.2963, 0.8064, 0.3954], ["Br", "2i", 0.3087, 0.6063, 0.026], ["F", "2i", 0.2761, 0.068, 0.5754]], "relaxed_in": "r²SCAN+rVV10", "starting_structure": "a measured one from the Crystallography Open Database"}, "values": {"r²SCAN_gap_without_the_coupling_eV": 2.77, "r²SCAN_gap_with_the_coupling_eV": 2.77, "valence_top_at": "near k = (−0.23, 0.29, 0.23)", "conduction_bottom_at": "zone-boundary point k = (0, 0.5, 0)", "valence_spin_splitting_meV": 0, "valence_spin_splitting_coefficient_α_eV_Å": 0, "conduction_spin_splitting_meV": 0, "conduction_spin_splitting_coefficient_α_eV_Å": 0}, "ground_state": {"method": "r²SCAN+rVV10", "program": "dft", "energy_above_hull_meV_per_atom": 273, "magnetic_order": "none"}, "notes_on_the_results": {"notes": ["Without the coupling, neither edge is a threefold level that lies clear of the other bands, so no split-off energy is given."]}, "run_times": {"this_property": ["r²SCAN single point, 2 runs (60 atoms): 5 s (18 k-points) and 19 s (64 k-points) on 16 vCPUs (AMD EPYC).", "r²SCAN single point with band energies, 4 runs (60 atoms, 18 k-points): from 9 s (bands at 15 k-points) to 49 s (bands at 75 k-points) on 16 vCPUs, summing to 1.9 min.", "r²SCAN+SOC single point with band energies (60 atoms, 18 k-points, with a search for the band edges over many further k-points): 29 s on 16 vCPUs (AMD EPYC).", "Together these used 44 vCPU-minutes."]}}